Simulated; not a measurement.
{"film": "amorphous In–Ga oxide (In:Ga = 2:1)", "defect": "one added H", "method": "Plane-wave PAW DFT in VASP 6.6.1, with the potentials In_d, Ga_d_GW, Zn, O and H, at 450 eV, in a periodic amorphous cell of about 72 metal atoms, made self-consistent at the one k-point (¼, ¼, ¼). Each run begins with a rough one in PBEsol, which in a charged cell gives a BRMIX warning, as it starts from neutral atoms. Every run is a single point at a structure that r²SCAN relaxed in our DFT code, in a cell that a learned potential had quenched. A defect's structure is a minimum from a search about one site. It needn't be the lowest there, nor its charge the stable one. The cell has one defect for about 100 O, and a uniform background cancels any charge. Its O are matched to the perfect film's by the least movement, which also names any vacant site, and a distance from the defect is from the nearest of that site and its H. r²SCAN and LAK are meta-GGAs, and HSE06 is a screened hybrid. A shift is a core electron's binding energy, as XPS sees it, less its element's mean in the perfect cell. An initial-state shift has no hole, and is that of the depth of r²SCAN's 1s level, for the metals too. A shift with the hole comes from the cost in total energy of taking an electron from one atom's O 1s, In 3d, Ga 2p or Zn 2p shell and out of the cell, while the valence electrons relax, without spin, and the atoms and the other core electrons are held. That cost less the 1s level's depth is set against its mean over eight O, or two atoms of that metal, drawn at random from the perfect cell, and the difference is added to the initial-state shift. A defect's cell is aligned with the perfect one on the levels of the half of the atoms that lie furthest from the defect. The atoms described are any hydroxyl's O, the nearest metal to any H on metal and, where electrons are trapped, the nearby metal or pair of metals whose spheres gain most s electrons in r²SCAN. Beside an H, those must also match the metals that hold the electrons in our DFT code. If that leaves no O or no metal, the most changed one is added, which is that within 4 Å whose 1s level the defect moves most, up or down. In, Ga and Zn count as bonded to O within 2.65, 2.35 and 2.5 Å, and to H within 2.45, 2.2 and 2.25, and H to O within 1.3.", "film's_making": "The film is modelled by 8 cubic, periodic and stoichiometric cells of 180 atoms, with no surface and no hydrogen of their own. A learned potential cooled each from a melt, at 10 K/ps from 1,900 to 700 K, at no pressure. r²SCAN relaxed the cells to zero pressure, though a cube keeps a shear stress of about 1 GPa, and aged them: it put a vacancy (neutral, and +2) or a proton at each O, or a hydride beside each metal atom, relaxed, undid that and relaxed again, and kept any form that was over 0.04 eV lower with no O–O or metal–metal bond. A wider search can still find lower ones. A sputtered or ALD film isn't made so, and its structure may differ.", "known_errors": "An initial-state shift can have the wrong sign beside a defect: in our first 450 or so defects, r²SCAN's hole added 0.4 to 1.0 eV at a hydroxyl, and took 0.3 to 1.0 eV from a metal with trapped electrons, 0.2 ± 0.1 from a hydride's metal and 0.1 ± 0.2 from an O beside a vacancy. Beside a charged defect that was alone, with no free carriers, the shifts would be roughly 0.2 eV higher for each positive charge and lower for each negative one, which can be 100% of them, and that isn't added. The few drawn atoms leave the zero of the shifts with a hole unsure by about 0.04 eV, or 8% of a shift of 0.5 eV. In five defects' cells, a cutoff of 600 eV or four k-points moved r²SCAN's shifts by at most 0.01 eV, or 2% of their mean size. Between gases, such shifts were within about 5% of those of PySCF with all electrons, though each metal had only two or three gases. No larger cell was tried, and no second code has repeated a film.", "lab_check": "Against hydroxyls' measured O 1s shifts in eight crystalline hydroxides and oxyhydroxides, r²SCAN's were 14% (0.16 eV) off on average, mostly too small, which passes our bar of 25%. LAK's and HSE06's were 12% off. In amorphous InGaZnO₄, ZnGa₂O₄ and ZnAl₂O₄, seven separations of O 1s from a metal's line, less the same in that metal's own oxide, were 92% (0.23 eV) off in r²SCAN, which misses that bar, though the sources themselves scatter by 0.1 to 0.3 eV. The shifts of metal–metal bonds in GaSe and InSe had the right sign and were 33% too small, but are too few for a test. No shift at a vacancy or a hydride was checked.", "series": "XPS shifts: added H atoms in amorphous In–Ga oxide (In:Ga = 2:1)", "cell": {"name": "cell 1, site 177", "atoms_with_no_defect": "In48 Ga24 O108", "side_Å": 13.25, "film's_density_g/cm³": 6.44}, "charge": "+1", "hydrogen_is": "a hydroxyl", "atoms_within_4_Å_of_the_defect_or_described_below,_by_their_numbers_in_this_cell,_xyz_in_Å": "H 180: 0.00 0.00 0.00; O 106: -0.71 0.67 0.22; O 88: 0.83 -1.36 -0.45; O 135: -0.08 -0.64 2.40; Ga 69: -2.36 -0.18 -0.75; O 131: -1.27 -0.44 -2.22; Ga 56: -1.29 0.81 2.11; In 11: 0.06 -2.43 1.15; O 158: -2.07 -1.69 0.36; In 34: -0.67 2.72 -0.41; O 152: 2.20 1.02 -1.51; In 31: 2.80 -0.62 -0.45; In 46: 0.10 -2.01 -2.36; O 177: -2.84 1.65 -0.87; Ga 49: 1.14 1.04 -3.07; O 123: 1.10 3.24 0.75; O 87: -1.75 2.72 1.54; O 72: 0.62 2.87 -2.05; O 78: 2.97 -1.41 1.52; O 151: -3.04 0.03 2.09; In 18: 1.87 -0.75 3.12; O 102: 1.42 -0.85 -3.40; O 104: -0.89 -3.54 -1.42", "atoms": [{"line": "O 1s of atom 106", "is": "a hydroxyl's O", "neighbours_(and_how_many_O_each_metal_has)": "Ga at 1.98 Å (5 O), Ga at 2.10 Å (5 O), In at 2.14 Å (6 O); H at 1.005 Å", "from_the_defect_Å": 1.01, "in_the_perfect_film": "Ga at 1.81 Å (4 O), Ga at 1.96 Å (5 O), In at 2.08 Å (6 O)", "moved_from_there_Å": 0.29, "initial-state_shift_in_r²SCAN_eV": 0.93, "of_which_the_change_from_the_perfect_film_eV": 1.14, "shift_with_the_hole_eV": {"r²SCAN": 1.52, "LAK": 1.61, "HSE06": 1.52}}, {"line": "In 3d of atom 34", "is": "the most changed metal within 4 Å", "neighbours": "O at 2.10, 2.14, 2.17, 2.19, 2.22 and 2.46 Å; nearest metal In at 3.15 Å", "from_the_defect_Å": 2.83, "in_the_perfect_film": "O at 2.08, 2.11, 2.20, 2.20, 2.24 and 2.51 Å; nearest metal In at 3.18 Å", "moved_from_there_Å": 0.1, "initial-state_shift_in_r²SCAN_eV": 0.35, "of_which_the_change_from_the_perfect_film_eV": 0.33, "shift_with_the_hole_eV": {"r²SCAN": 0.35, "LAK": 0.35, "HSE06": 0.37}}], "other_atoms_within_4_Å": {"columns": "the atom (and its neighbours), its distance from the defect in Å, its initial-state shift in r²SCAN, and the change in that from the perfect film, in eV", "rows": ["O 88 (In3, was In4) 1.66 -0.24 -0.22", "O 135 (In2Ga) 2.48 -0.08 -0.18", "Ga 69 (5 O) 2.49 0.07 0.16", "O 131 (InGa2) 2.60 0.11 -0.10", "Ga 56 (5 O, was 4 O) 2.61 0.23 0.14", "In 11 (6 O) 2.69 0.34 -0.16", "O 158 (InGa3) 2.69 0.46 -0.01", "O 152 (In2Ga) 2.86 -0.46 -0.10", "In 31 (5 O) 2.90 -0.38 -0.12", "In 46 (5 O) 3.10 0.04 -0.02", "O 177 (In3Ga) 3.40 0.14 0.28", "Ga 49 (5 O) 3.44 -0.02 -0.01", "O 123 (In3Ga) 3.51 0.27 0.20", "O 87 (In3Ga, was In4) 3.58 0.38 0.25", "O 72 (In3Ga) 3.59 -0.05 0.07", "O 78 (In3) 3.63 -0.21 0.05", "O 151 (Ga3) 3.69 0.69 0.04", "In 18 (5 O) 3.72 0.26 0.01", "O 102 (In2Ga) 3.78 -0.28 0.08", "O 104 (In2Ga) 3.92 0.12 0.12"]}, "initial-state_shifts_in_r²SCAN_of_the_cell's_107_O_other_than_a_hydroxyl's": {"mean_change_from_the_perfect_film_of_the_13_within_4_Å_eV": 0.04, "greatest_eV": {"here": 0.98, "at_the_same_sites_in_the_perfect_film": 1.0}, "number_over_+0.8_eV": {"here": 3, "at_the_same_sites_in_the_perfect_film": 2}}, "rough_addition_to_the_shifts_beside_the_defect_if_it_were_alone,_with_no_background_or_free_carriers,_as_a_point_charge_in_the_film's_calculated_static_permittivity_eV": 0.17, "mean_seconds_for_one_hole_on_16_vCPUs,_with_the_last_two_starting_from_r²SCAN's_orbitals": {"the start in PBEsol": 274, "r²SCAN": 427, "LAK": 615, "HSE06": 2784}, "run_times": ["r²SCAN ground state, with core levels and field gradients, in VASP, 2 runs (180 to 181 atoms): 716 to 1,201 s each on 16 vCPUs (AMD EPYC).", "single points with a core hole in r²SCAN, then LAK, then HSE06, in VASP, 2 runs (181 atoms): 3,929 to 4,275 s each on 16 vCPUs (AMD EPYC, Intel Xeon).", "LAK ground state, with core levels and field gradients, in VASP (181 atoms): 779 s on 16 vCPUs (Intel Xeon).", "HSE06 ground state, with core levels and field gradients, in VASP (181 atoms): 3,117 s on 16 vCPUs (Intel Xeon)."]}